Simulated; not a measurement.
{"formula": "RhPt3", "space_group": "P4/mmm", "property": "optical response and colour of a metal", "method": {"name": "r²SCAN", "program": "dft", "known_error": "In our tests on 21 metals, its reflectance near 633 nm missed the measured one by 4 percentage points in the median, but by 19 to 28 in copper, TiN and AuAl₂, and in an earlier test by 38 in VN."}, "notes": ["The spectrum is that of independent particles, without local fields or spin–orbit coupling. The free electrons' damping isn't calculated, but taken as 0.1 eV. The transitions between bands are smeared by 0.1 eV, and their lifetimes, which would smooth peaks and dips, are left out.", "A reflectance is a flat surface's at normal incidence, and the colour is that of its mirror reflection in daylight. They and ε are means over polarisations. The film is free-standing and has that mean ε, and the sunlight is AM1.5G. The sphere is far smaller than the wavelength, and a value for a range is a mean over photon energy.", "These are the figures of the magnetic order that is given, and can change much with that order. The plasma energy and colour can be far off if the moments are false.", "The lowest plasmon is taken as the first energy at which ε₁ rises through zero with an ε₂ under 2, or under 5 if that zero is sharp.", "The remaining notes are on the crystal's structure and ground state.", "The magnetic orders were compared without spin–orbit coupling, which is strong on Rh, and can change which is lowest.", "r²SCAN can give a metal moments that are too large, or that the real one lacks, and can choose the wrong order."], "values": {"unscreened_plasma_energy_of_free_electrons_eV": 7.49, "least_unscreened_plasma_energy_over_polarisations_eV": 6.98, "polarisation_of_plasmon_and_onset": "none, as they are those of the mean ε", "lowest_plasmon_eV": null, "interband_onset_eV": null, "reflectance_percent": {"450 nm": 72, "550 nm": 76, "633 nm": 77, "650 nm": 77}, "permittivity_at_633_nm": {"ε1": -24, "ε2": 25}, "interband_ε2": {"0.5 eV": 166, "0.75 eV": 101, "1 eV": 61, "1.25 eV": 42, "1.5 eV": 33, "2 eV": 24, "3 eV": 12, "5 eV": 4.4}, "plasmonic_quality_−ε1/ε2_at_633_nm": 0.94, "colour_CIELAB": {"L*": 90, "a*": 0, "b*": 3, "C*": 3}, "sunlight_absorbed_by_an_opaque_piece_percent": 20, "daylight_through_a_10_nm_film_percent": 15, "width_of_hyperbolic_range_eV": 0.0, "absorption_of_a_small_sphere_in_water_um2_per_um3": {"400 to 700 nm": 9.8, "700 to 1350 nm": 1.9}, "mean_interband_ε2_from_800_to_2500_nm": 73}, "structure": {"cell": {"a": 2.759, "c": 7.88}, "sites": [["Rh", "1a", 0, 0, 0], ["Pt", "1b", 0, 0, 0.5], ["Pt", "2h", 0.5, 0.5, 0.2428]], "relaxed_in": "r²SCAN", "starting_structure": "a calculated one from the Alexandria database"}, "ground_state": {"method": "r²SCAN", "program": "dft", "energy_above_hull_meV_per_atom": 0, "magnetic_order": "ferromagnetic"}, "notes_on_the_results": {"notes": ["The free electrons' plasma energy is 7.49 eV (7.7 across c and 7.0 along c). The mean ε₁ first rises through zero at 6.66 eV, but with an ε₂ of 3.5 that is too damped to count as a plasmon. With such a loss a zero counts only if its width is under a fifth of its energy, and this one's width is 6.17 eV. The mean ε has no plasmon up to 24 eV.", "The mean ε₂ of the transitions between bands is already over 1 at 0.3 eV, the lowest energy that is looked at, so no onset is given.", "The absorption of a small sphere of it in water has no strong, clear peak between 0.5 and 5 eV, but rises to 122 μm² per μm³ by 5 eV. The sphere's plasmon needs ε₁ near −3.5 and a small ε₂.", "From 6.61 eV to 6.81 eV, ε₁ is negative for one polarisation and positive for another. But to count as hyperbolic it has to be larger in size than ε₂ in both, and no such range is 0.05 eV wide. Within that stretch it comes nearest at 6.70 eV, where ε is 0.13 + 3.6i across c and −0.12 + 3.5i along c."]}, "run_times": {"this_property": ["r²SCAN single point with independent-particle optics (4 atoms, 3,468 k-points, 1,734-point k-mesh for the optics, 79 bands, k·p interpolation between the k-points, spin-polarised): 5.4 min on 4 vCPUs (Intel Xeon)."]}}